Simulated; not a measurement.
{"formula": "RbPbLaCl6", "space_group": "P-31c", "property": "spin–orbit splittings at the band edges", "method": {"name": "r²SCAN with spin–orbit coupling", "program": "dft", "known_error": "In our tests on 11 semiconductors with no atom heavier than tellurium, r²SCAN's split-off energies were typically 5% under the measured ones (in Carrier and Wei, arXiv:cond-mat/0403409), while its gaps are usually too narrow, and its spin splittings have had only one test against measurement (Sakano et al., arXiv:1205.3005)."}, "notes": ["The bands, and so the gap, were made self-consistent with spin–orbit coupling, with no atom moved.", "The crystal has an inversion, which with time reversal keeps every level twofold, so no band's spins are split.", "Coordinates of k are in the reciprocal axes of the conventional cell.", "The remaining notes are on the crystal's structure and ground state.", "Without spin–orbit coupling, the gap in r²SCAN+rVV10 of a halide of Tl or Pb is typically about 10% too narrow.", "With spin–orbit coupling a gap in r²SCAN+rVV10 is usually too narrow, so it needn't be nearer the real one than the gap without."], "values": {"r²SCAN_gap_without_the_coupling_eV": 4.62, "r²SCAN_gap_with_the_coupling_eV": 4.21, "valence_top_at": "near k = (0.42, 0, 0)", "conduction_bottom_at": "near k = (0.33, 0.33, 0.17)", "valence_spin_splitting_meV": 0, "valence_spin_splitting_coefficient_α_eV_Å": 0, "conduction_spin_splitting_meV": 0, "conduction_spin_splitting_coefficient_α_eV_Å": 0}, "structure": {"cell": {"a": 7.501, "c": 13.012}, "sites": [["Rb", "2b", 0, 0, 0], ["Pb", "2c", "1/3", "2/3", 0.25], ["La", "2d", "2/3", "1/3", 0.25], ["Cl", "12i", 0.0092, 0.3741, 0.6303]], "relaxed_in": "r²SCAN+rVV10", "starting_structure": "a calculated one from the Alexandria database"}, "ground_state": {"method": "r²SCAN+rVV10", "program": "dft", "energy_above_hull_meV_per_atom": 94, "magnetic_order": "none"}, "notes_on_the_results": {"notes": ["Without the coupling, neither edge is a threefold level that lies clear of the other bands, so no split-off energy is given."]}, "run_times": {"this_property": ["r²SCAN single point, 2 runs (18 atoms): 15 s (18 k-points) and 23 s (75 k-points) on 4 vCPUs (Intel Xeon).", "r²SCAN single point with band energies (18 atoms, 18 k-points, bands at 26 k-points): 16 s on 16 vCPUs (Intel Xeon).", "r²SCAN single point with band energies (18 atoms, 18 k-points, bands at 9 k-points): 22 s on 4 vCPUs (Intel Xeon).", "r²SCAN+SOC single point with band energies (18 atoms, 18 k-points, with a search for the band edges over many further k-points): 26 s on 16 vCPUs (Intel Xeon).", "Together these used 15 vCPU-minutes."]}}